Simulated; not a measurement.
{"formula": "TiSnTe6", "space_group": "C2/m", "property": "electric field gradients and quadrupole couplings", "method": {"name": "r²SCAN+rVV10", "program": "dft", "known_error": "In our tests on 74 crystals, 83 quadrupole couplings of various elements lay typically 10% from the measured ones, and within 25% four times in five, though small ones can be far off."}, "notes": ["The gradients are for atoms at rest. Vzz is the tensor's principal value of largest size. A coupling is the size of eQVzz/h, for the isotope's tabulated quadrupole moment Q (Stone, IAEA, INDC(NDS)-0833, 2021). A site's number counts its element's sites in the structure's order.", "Spin–orbit coupling is left out, which can move the gradients at and beside Sn and Te. In our tests it moved some heavy elements' by next to nothing, and Bi's in Bi₂Se₃ by over half."], "caution": "The crystal's structure or ground state is in some doubt; see the notes after the results.", "structure": {"cell": {"a": 14.401, "b": 3.962, "c": 18.115, "beta": 105.63}, "sites": [["Ti", "4i", 0.2387, 0, 0.2513], ["Sn", "4i", 0.217, 0, 0.4012], ["Te", "4i", 0.0914, 0, 0.1118], ["Te", "4i", 0.1256, 0, 0.6645], ["Te", "4i", 0.1827, 0, 0.8264], ["Te", "4i", 0.3459, 0, 0.9827], ["Te", "4i", 0.3844, 0, 0.5361], ["Te", "4i", 0.4123, 0, 0.755]], "relaxed_in": "r²SCAN+rVV10", "starting_structure": "a calculated one from the Open Quantum Materials Database"}, "values": {"sites": {"Ti": {"Vzz_1e21_V_per_m2": -3.74, "asymmetry": 0.1, "Vzz_axis": "at 19° to its shortest bond (to Sn)", "isotope": "49Ti", "quadrupole_coupling_size_MHz": 22.4, "highest_NQR_line_MHz": 4.79}, "Sn": {"Vzz_1e21_V_per_m2": -17.0, "asymmetry": 0.19}, "Te1": {"Vzz_1e21_V_per_m2": -69.3, "asymmetry": 0.16}, "Te2": {"Vzz_1e21_V_per_m2": 28.7, "asymmetry": 0.16}, "Te3": {"Vzz_1e21_V_per_m2": 69.7, "asymmetry": 0.14}, "Te4": {"Vzz_1e21_V_per_m2": -33.6, "asymmetry": 0.14}, "Te5": {"Vzz_1e21_V_per_m2": 9.31, "asymmetry": 0.1}, "Te6": {"Vzz_1e21_V_per_m2": -21.0, "asymmetry": 0.15}}}, "ground_state": {"method": "r²SCAN+rVV10", "program": "dft", "energy_above_hull_meV_per_atom": 9, "magnetic_order": "none"}, "notes_on_the_results": {"notes": ["The remaining notes are on the crystal's structure and ground state.", "In r²SCAN+rVV10, a gap as narrow as this crystal's is often half the real one, or less."]}, "run_times": {"this_property": ["r²SCAN+rVV10 single point with electric field gradients (16 atoms, 90 k-points): 19 s on 16 vCPUs (AMD EPYC)."]}}